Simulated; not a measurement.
{"formula": "Ba4Sn2Bi5", "space_group": "P2/m", "property": "plasma frequency and Fermi velocity", "method": {"name": "r²SCAN+rVV10", "program": "The DFT code and BoltzTraP2 26.3.1", "known_error": "In our tests on 28 metals, its plasma frequencies missed the measured ones by 13% in the median and were mostly too high, most of all in the magnets Fe and FeSn, at 1.7 and 2.6 times the measured."}, "notes": ["BoltzTraP2 interpolated the bands from 2776 irreducible k-points. The sums over the Fermi surface are at 300 K, without spin–orbit coupling. The plasma frequency is Drude's, unscreened. All electrons are taken to have one mean free path λ, which isn't calculated. Correlations that make electrons heavier are left out."], "values": {"plasma_frequency_eV": 3.44, "rms_fermi_velocity_1e5_m_per_s": 6.04, "resistivity_times_mean_free_path_1e-16_ohm_m2": 27.5, "lowest_plasma_frequency_eV": 2.31, "highest_plasma_frequency_eV": 4.02, "resistivity_times_mean_free_path_along_best_axis_1e-16_ohm_m2": 21.7, "resistivity_times_mean_free_path_along_worst_axis_1e-16_ohm_m2": 45.8}, "structure": {"cell": {"a": 8.309, "b": 5.115, "c": 9.743, "beta": 94.91}, "sites": [["Ba", "2m", 0.2551, 0, 0.5988], ["Ba", "2m", 0.2721, 0, 0.1211], ["Sn", "2n", 0.413, 0.5, 0.3677], ["Bi", "1b", 0, 0.5, 0], ["Bi", "2n", 0.0442, 0.5, 0.3361], ["Bi", "2n", 0.3585, 0.5, 0.8658]], "relaxed_in": "r²SCAN+rVV10", "starting_structure": "a calculated one from the Alexandria database"}, "ground_state": {"method": "r²SCAN+rVV10", "program": "dft", "energy_above_hull_meV_per_atom": 38, "magnetic_order": "none"}, "notes_on_the_results": {"notes": ["The plasma frequency is 4.02 eV normal to the ab plane, 3.73 along a and 2.31 along b, with a root mean square of 3.44. On their own k-mesh, these sums have 0.47 states per eV and atom at the Fermi level.", "The resistivity times λ is 21.7 × 10⁻¹⁶ Ω m² at 13° from [101], 24.2 at 4° from [10−1] and 45.8 along b, with a harmonic mean of 27.5."]}, "run_times": {"this_property": ["r²SCAN+rVV10 single point with band energies, 10 runs (11 atoms, 120 k-points): from 14 s (bands at 56 k-points) to 1.9 min (bands at 1,388 k-points) on 16 vCPUs, summing to 7.7 min.", "BoltzTraP2, band interpolation and Boltzmann transport, 5 runs (11 atoms, 6 bands): from 3 s (56 irreducible k-points) to 38 s (2,776 irreducible k-points) on 4 vCPUs (AMD EPYC), summing to 57 s.", "Together these used 2.1 vCPU-hours."]}}